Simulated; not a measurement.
{"formula": "TiSeS", "space_group": "R3m", "property": "electric field gradients and quadrupole couplings", "method": {"name": "r²SCAN+rVV10", "program": "dft", "known_error": "In our tests on 74 crystals, 83 quadrupole couplings of various elements lay typically 10% from the measured ones, and within 25% four times in five, though small ones can be far off."}, "notes": ["The gradients are for atoms at rest. Vzz is the tensor's principal value of largest size. A coupling is the size of eQVzz/h, for the isotope's tabulated quadrupole moment Q (Stone, IAEA, INDC(NDS)-0833, 2021)."], "caution": "Some of these results are doubtful; see the notes after them.", "structure": {"cell": {"a": 3.476, "c": 18.347}, "sites": [["Ti", "3a", 0, 0, 0], ["Se", "3a", 0, 0, 0.2465], ["S", "3a", 0, 0, 0.7393]], "relaxed_in": "r²SCAN+rVV10", "starting_structure": "a calculated one from the Open Quantum Materials Database"}, "values": {"sites": {"Ti": {"Vzz_1e21_V_per_m2": -1.8, "asymmetry": 0.0, "Vzz_axis": "along c", "isotope": "49Ti", "quadrupole_coupling_size_MHz": 10.7, "highest_NQR_line_MHz": 2.3}, "Se": {"Vzz_1e21_V_per_m2": -7.04, "asymmetry": 0.0}, "S": {"Vzz_1e21_V_per_m2": -0.48, "asymmetry": 0.0, "isotope": "33S", "quadrupole_coupling_size_MHz": 0.811, "highest_NQR_line_MHz": 0.406}}}, "ground_state": {"method": "r²SCAN+rVV10", "program": "dft", "energy_above_hull_meV_per_atom": 9, "magnetic_order": "none"}, "notes_on_the_results": {"notes": ["At Se and S, a coarser mesh of k-points may change the gradient by up to a quarter, or by 0.04 × 10²¹ V/m² where it is small.", "The remaining notes are on the crystal's structure and ground state.", "The crystal lies 9 meV per atom above another structure of this formula, one from the Materials Project in space group P3m1."]}, "run_times": {"this_property": ["r²SCAN+rVV10 single point with electric field gradients, 2 runs (3 atoms): 13 s (6,912 k-points) and 24 s (16,384 k-points) on 16 vCPUs (AMD EPYC)."]}}